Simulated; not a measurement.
{"formula": "RbMnThS3", "space_group": "Cmcm", "property": "relaxed structure and formation energy", "method": {"name": "r²SCAN+rVV10", "program": "our DFT code"}, "notes": ["A learned potential took the relaxation's first steps, and DFT finished it. No distortion of lower symmetry was looked for, except any that an order of spins or orbitals brings, so the crystal may be unstable against one.", "The values with spin–orbit coupling rest on a further run, with no atom moved and the spins started along c. All the others leave it out. In our tests on ThN and ThTe, the coupling raised the formation energy by 0.01 eV per atom in our DFT code, but by 0.06 and 0.03 in VASP.", "The hull is built from a list of measured and predicted phases of these elements, in the same method. Most of those were relaxed by a learned potential and then loosely by DFT, which in a few left the potential's cell as it was.", "In our tests the cohesive energies of 22 transition metals missed by 0.4 eV per atom on average, and a compound carries its elements' errors in proportion.", "In our tests the cohesive energies of Th to Cm missed by up to 1 eV per atom.", "The states at the Fermi level are averaged over about 0.1 eV.", "A label such as S1 counts that element's sites, in the structure's order.", "Our list of phases has no other structure of this formula, so none was compared.", "Thorium has no stable isotope, so this crystal is radioactive.", "Without a U, r²SCAN+rVV10 can turn an insulating sulfide or selenide with moments into a metal, as r²SCAN did GaV₄S₈ in our tests, though most such metals had no gap in HSE06 either.", "r²SCAN+rVV10 can give a metal moments that are too large, or that the real one lacks, and can choose the wrong order."], "caution": "Some of these results are doubtful; see the notes after them.", "structure": {"cell": {"a": 4.136, "b": 14.32, "c": 10.715}, "sites": [["Rb", "4c", 0, 0.2616, 0.25], ["Mn", "4c", 0, 0.534, 0.25], ["Th", "4a", 0, 0, 0], ["S", "4c", 0, 0.9445, 0.25], ["S", "8f", 0, 0.3753, 0.5643]], "relaxed_in": "r²SCAN+rVV10", "before_relaxation": {"source": "a calculated one from the Open Quantum Materials Database", "space_group": "Cmcm", "cell": {"a": 4.143, "b": 14.805, "c": 10.7}, "sites": [["Rb", "4c", 0, 0.2596, 0.25], ["Mn", "4c", 0, 0.5297, 0.25], ["Th", "4a", 0, 0, 0], ["S", "4c", 0, 0.9437, 0.25], ["S", "8f", 0, 0.3808, 0.5668]]}}, "values": {"formation_energy_eV_per_atom": -1.694, "energy_above_hull_meV_per_atom": 63, "cohesive_energy_eV_per_atom": 5.01, "band_gap_eV": 0.0, "states_at_fermi_level_per_eV_per_atom": 0.2, "unenhanced_sommerfeld_coefficient_mJ_per_K2_per_mol_of_atoms": 0.47, "density_g_per_cm3": 4.9, "volume_Å3_per_atom": 26.45, "magnetic_order": "ferromagnetic", "kind_of_order_is_decided_in_this_method": false, "net_moment_μB_per_formula_unit": 4.0, "formation_energy_with_spin_orbit_eV_per_atom": -1.692, "band_gap_with_spin_orbit_eV": 0.0, "states_at_fermi_level_with_spin_orbit_per_eV_per_atom": 0.2, "dimensions_of_bonding": 3, "is_polar": false, "nearest_neighbours_Å": {"Mn–S": 2.38, "Th–S": 2.79, "Rb–S": 3.34}, "neighbours": {"Rb": "8 S (2 at 3.34, 4 at 3.48 and 2 at 3.74 Å)", "Mn": "4 S (2 at 2.38 and 2 at 2.43 Å) and 4 Th at 3.42 Å [MnS₄ tetrahedron, angles 107 to 116°]", "Th": "6 S (2 at 2.79 and 4 at 2.82 Å) and 4 Mn at 3.42 Å [ThS₆ octahedron, angles 86 to 94°]", "S1": "2 Mn at 2.43 Å (116° apart), 2 Th at 2.79 Å and 2 Rb at 3.34 Å", "S2": "1 Mn at 2.38 Å, 2 Th at 2.82 Å and 3 Rb (2 at 3.48 and 1 at 3.74 Å)"}, "shortest_distances_of_other_pairs_Å": {"Rb–Mn": 3.86}, "lowest_mixture_of_other_formulas": [{"formula": "ThS2", "space_group": "Pnma", "share_of_atoms": 0.333, "formation_energy_eV_per_atom": -2.329, "structure_is_from": "the Materials Project"}, {"formula": "Rb2ThS3", "space_group": "C2/m", "share_of_atoms": 0.333, "formation_energy_eV_per_atom": -1.954, "structure_is_from": "Alexandria"}, {"formula": "Rb2Mn3S4", "space_group": "Ibam", "share_of_atoms": 0.25, "formation_energy_eV_per_atom": -1.315, "structure_is_from": "the Materials Project"}, {"formula": "Mn", "share_of_atoms": 0.083}], "energy_above_that_mixture_meV_per_atom": 63}, "notes_on_the_results": {"notes": ["Through its 4 S, Mn shares edges with 4 Th, and corners with 2 Mn (Mn–S–Mn 116°). Through its 6 S, Th shares edges with 4 Mn and 2 Th, and corners with 2 Th (Th–S–Th 147°). That count leaves out Rb.", "The formation energy is relative to bcc Rb, antiferromagnetic δ-Mn (lower in r²SCAN+rVV10 than its usual form), fcc Th and orthorhombic S₈.", "The magnetic order is undecided, since the lowest states are too close to rank with confidence.", "It has no gap, as the valence and conduction bands overlap, by at least 0.36 eV.", "With spin–orbit coupling it has no gap, as the valence and conduction bands, of both spins together, overlap by at least 0.38 eV. Without it there is none, as they overlap by at least 0.36 eV. The two overlaps come from different k-points, so a change in them needn't all be the coupling's."], "on_the_method": {"known_error": "On compounds with a large volume per atom in our tests, it missed measured formation enthalpies by 0.06 eV per atom and volumes by 1.7% on average. Its competing phases and elements may have used any of our builds. Put on one zero, their energies agreed within 0.13 meV per atom in nine of ten, but about one magnetic run in fifty ended in another state."}}, "run_times": {"relaxation_and_ground_state": ["The learned potential PET-OMat, first guess at the structure, which DFT may not use (12 atoms): 10 s on 4 vCPUs (AMD EPYC).", "Our DFT code, r²SCAN+rVV10 single point (12 atoms, 48 k-points, spin-polarised): 32 s on 4 vCPUs (Intel Xeon).", "Our DFT code, r²SCAN+rVV10 single point, 16 runs (spin-polarised): from 6 s (12 atoms, 160 k-points, light settings) to 2.2 min (24 atoms, 90 k-points, light settings) on 16 vCPUs (Intel Xeon), summing to 10 min.", "Our DFT code, r²SCAN+rVV10 relaxation (12 atoms, 144 k-points, spin-polarised, 6 steps): 29 s on 16 vCPUs (Intel Xeon).", "Our DFT code, r²SCAN+rVV10 single point with band energies, 4 runs (12 atoms, 288 k-points, spin-polarised): from 24 s (bands at 14 k-points) to 36 s (bands at 15 k-points) on 16 vCPUs (Intel Xeon), summing to 2.1 min.", "Our DFT code, r²SCAN+rVV10 single point with density of states (12 atoms, 81 k-points, 648-point k-mesh for the density of states, spin-polarised): 20 s on 16 vCPUs (Intel Xeon).", "Our DFT code, r²SCAN+rVV10+SOC single point with density of states (12 atoms, 81 k-points, 648-point k-mesh for the density of states): 68 s on 16 vCPUs (Intel Xeon).", "Our DFT code, r²SCAN+rVV10+SOC single point with band energies (12 atoms, 81 k-points, bands at 16 k-points): 48 s on 16 vCPUs (Intel Xeon).", "Together these used 4.1 vCPU-hours."]}}